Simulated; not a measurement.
{"formula": "Ba2CuZrS5", "space_group": "Cmc2_1", "property": "relaxed structure and formation energy", "method": {"name": "r²SCAN+rVV10", "program": "dft", "known_error": "On compounds with a large volume per atom in our tests, it missed measured formation enthalpies by 0.06 eV per atom and volumes by 1.7% on average. Its competing phases and elements may have used one too. Put on one zero, their energies agreed within 0.13 meV per atom in nine of ten, but about one magnetic run in fifty ended in another state."}, "notes": ["The hull is built from a list of measured and predicted phases of these elements, in the same method. Most of those were relaxed by a learned potential and then loosely by DFT, which in a few left the potential's cell as it was.", "In our tests the cohesive energies of 22 transition metals missed by 0.4 eV per atom on average, and a compound carries its elements' errors in proportion.", "The states at the Fermi level are averaged over about 0.1 eV.", "A label such as Ba1 counts that element's sites, in the structure's order.", "The formation energy is relative to bcc Ba, fcc Cu, ω-Zr (lower in r²SCAN+rVV10 than its usual form) and orthorhombic S₈.", "Our list of phases has no other structure of this formula, so none was compared."], "structure": {"cell": {"a": 3.931, "b": 17.693, "c": 12.56}, "sites": [["Ba", "4a", 0, 0.1195, 0], ["Ba", "4a", 0, 0.1256, 0.3666], ["Cu", "4a", 0, 0.4434, 0.2564], ["Zr", "4a", 0, 0.1979, 0.6766], ["S", "4a", 0, 0.0476, 0.6688], ["S", "4a", 0, 0.3004, 0.0407], ["S", "4a", 0, 0.3073, 0.3157], ["S", "4a", 0, 0.3385, 0.6815], ["S", "4a", 0, 0.4992, 0.4151]], "relaxed_in": "r²SCAN+rVV10", "before_relaxation": {"source": "a calculated one from the Alexandria database", "space_group": "Cmc2_1", "cell": {"a": 3.961, "b": 18.089, "c": 12.691}, "sites": [["Ba", "4a", 0, 0.1198, 0], ["Ba", "4a", 0, 0.1249, 0.3695], ["Cu", "4a", 0, 0.4376, 0.2557], ["Zr", "4a", 0, 0.2005, 0.6778], ["S", "4a", 0, 0.0545, 0.6669], ["S", "4a", 0, 0.2979, 0.0419], ["S", "4a", 0, 0.3047, 0.3164], ["S", "4a", 0, 0.3397, 0.6827], ["S", "4a", 0, 0.4971, 0.4108]]}}, "values": {"formation_energy_eV_per_atom": -1.762, "energy_above_hull_meV_per_atom": 67, "cohesive_energy_eV_per_atom": 5.09, "band_gap_eV": 0.0, "states_at_fermi_level_per_eV_per_atom": 0.4, "unenhanced_sommerfeld_coefficient_mJ_per_K2_per_mol_of_atoms": 0.94, "density_g_per_cm3": 4.48, "volume_Å3_per_atom": 24.26, "magnetic_order": "none", "list_of_orders": [{"order": "spins opposed in all of the Cu–Cu pairs at 6.59 Å and none at 9.06 Å (0.2 μB on Cu)", "energy_meV_per_magnetic_atom": -4.1}, {"order": "spins opposed in half of the Cu–Cu pairs at 6.59 Å and all at 9.06 Å (0.2 μB on only half of the Cu)", "energy_meV_per_magnetic_atom": -3.5}, {"order": "spins opposed in half of the Cu–Cu pairs at 6.59 Å and none at 9.06 Å (0.2 μB on only half of the Cu)", "energy_meV_per_magnetic_atom": -3.5}, {"order": "no moments", "energy_meV_per_magnetic_atom": 0}], "dimensions_of_bonding": 3, "is_polar": true, "nearest_neighbours_Å": {"Cu–S": 2.22, "Zr–S": 2.49, "Ba–S": 3.04}, "neighbours": {"Ba1": "8 S at 3.07 to 3.64 Å [1 more S at 4.35 Å]", "Ba2": "9 S (7 at 3.04 to 3.28 and 2 at 3.94 to 4.04 Å) and 2 Ba at 3.93 Å", "Cu": "4 S (1 at 2.22, 2 at 2.26 and 1 at 2.52 Å) and 2 Zr at 3.34 Å [CuS₄ tetrahedron, uneven bonds, angles 99 to 121°]", "Zr": "6 S at 2.49 to 2.66 Å and 2 Cu at 3.34 Å [ZrS₆ octahedron, angles 83 to 98°]", "S1": "2 Cu at 2.26 Å (121° apart), 1 Zr at 2.66 Å and 3 Ba (1 at 3.64, 1 at 3.94 and 1 at 4.04 Å)", "S2": "2 Zr at 2.60 Å (98° apart) and 3 Ba (2 at 3.22 and 1 at 3.24 Å)", "S3": "1 Cu at 2.52 Å, 2 Zr at 2.63 Å and 3 Ba (1 at 3.28 and 2 at 3.30 Å)", "S4": "1 Zr at 2.49 Å and 4 Ba (2 at 3.10 and 2 at 3.11 Å)", "S5": "1 Cu at 2.22 Å and 4 Ba (2 at 3.04 and 2 at 3.07 Å)"}, "shortest_distances_of_other_pairs_Å": {"Ba–Cu": 3.8, "Cu–Cu": 3.93, "Zr–Zr": 3.93}, "lowest_mixture_of_other_formulas": [{"formula": "Ba2Cu2ZrS5", "space_group": "C2/m", "share_of_atoms": 0.556, "formation_energy_eV_per_atom": -1.699, "structure_is_by_analogy": true}, {"formula": "Ba3Zr2S7", "space_group": "P4_2/mnm", "share_of_atoms": 0.333, "formation_energy_eV_per_atom": -2.214, "structure_is_from": "the Materials Project"}, {"formula": "BaS3", "space_group": "P-42_1m", "share_of_atoms": 0.111, "formation_energy_eV_per_atom": -1.321, "structure_is_from": "the Materials Project"}], "energy_above_that_mixture_meV_per_atom": 67}, "notes_on_the_results": {"notes": ["DFT reaches this structure both by itself and after a learned potential has taken the relaxation's first steps. No distortion of lower symmetry was looked for, except any that an order of spins or orbitals brings, so the crystal may be unstable against one.", "Through its 8 S, Ba1 shares faces with 4 Ba, edges with 2 Ba, 2 Cu and 3 Zr, and corners with 4 Ba, 2 Cu and 3 Zr. Through its 9 S, Ba2 shares faces with 4 Ba and 1 Zr, edges with 2 Ba, 2 Cu and 2 Zr, and corners with 6 Ba, 3 Cu and 3 Zr. Through its 4 S, Cu shares edges with 4 Ba and 2 Zr, and corners with 5 Ba and 2 Cu (Cu–S–Cu 121°). Through its 6 S, Zr shares a face with 1 Ba, edges with 5 Ba, 2 Cu and 2 Zr, and corners with 6 Ba.", "This is the lowest state found from 11 collinear starts. The list's distances and energies, per Cu, are from rougher runs with fewer k-points, on the structure relaxed from parallel spins. With the two compared states relaxed and with the full k-points, the lowest of them loses its moments."]}, "run_times": {"relaxation_and_ground_state": ["The learned potential PET-MAD, first guess at the structure, which DFT may not use (18 atoms): 12 s on 4 vCPUs (Intel Xeon).", "r²SCAN+rVV10 single point, 2 runs (18 atoms, spin-polarised): 37 s (20 k-points) and 58 s (24 k-points) on 4 vCPUs (AMD EPYC).", "r²SCAN+rVV10 single point, 16 runs: from 14 s (18 atoms, 80 k-points, light settings) to 1.7 min (18 atoms, 240 k-points, spin-polarised) on 16 vCPUs (AMD EPYC), summing to 13 min.", "r²SCAN+rVV10 relaxation, 4 runs (18 atoms): from 36 s (120 k-points, 8 steps) to 70 s (120 k-points, spin-polarised, 4 steps) on 16 vCPUs (AMD EPYC), summing to 3.6 min.", "r²SCAN+rVV10 single point (36 atoms, 40 k-points, spin-polarised, light settings): 3.2 min on 16 vCPUs (AMD EPYC).", "r²SCAN+rVV10 single point with band energies (18 atoms, 120 k-points, bands at 122 k-points): 48 s on 16 vCPUs (AMD EPYC).", "Together these used 5.7 vCPU-hours."]}}